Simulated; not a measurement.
{"formula": "BaCo12B6", "space_group": "R-3m", "property": "orbital make-up of the electronic states", "method": {"name": "r²SCAN, with Löwdin's projections of the states", "program": "our DFT code", "known_error": "In our tests on 61 crystals, our DFT code and VASP agreed within 0.05 eV on a centre and 1 point on a share nine times in ten, but another choice of orbitals often changes a share by 10 to 60% of itself, and typically moves a centre by 0.1 eV, or by 0.3 for an early metal's d and 0.7 for a metal's p."}, "notes": ["Our DFT code projects the states on free atoms' orbitals, made orthogonal by Löwdin's method, and our own script averages over energy, so counts and shares are approximate.", "A shell's centre is the mean energy of the middle 80% of its filled states, over all its element's atoms, and its marks are the means around their 10% and 90% points. Its count includes its share of the bonds, so a formally empty shell has one too.", "Energies are from the Fermi level, and states are counted down to −12 eV, or −17 for Ba 5p and B 2p. A shell may have gaps between its marks, so its centre is a mean and needn't be a level. Weight in a distant band can pull a mark far out, and the centre too.", "Densities of states are of both spins, and are converged to about 5%, except beside narrow peaks and in dips. Those at the Fermi level are averaged over about 0.1 eV, so beside a steep edge they take in its tail.", "The rest of the states lies in shells that aren't named, such as most elements' outer s, or in no orbital, as between the atoms. Most metals' empty p shells aren't projected on, so their neighbours' counts and shares take in part of that weight.", "The empty d shell of Ba is projected on for the shares, and not for the counts.", "The d shell of Ba is wide enough to take in part of the neighbours' states, so its weight at the Fermi level can be too high.", "These states are calculated without spin–orbit coupling, which would split Ba 5p.", "The remaining notes are on the crystal's structure and ground state.", "r²SCAN puts the magnetic metals Cr, Fe and Co too low in energy beside many of their compounds, so one that has been made can seem unstable, most of all where that element is among its competing phases.", "r²SCAN can give a metal moments that are too large, or that the real one lacks, and can choose the wrong order."], "structure": {"cell": {"a": 9.502, "c": 7.466}, "sites": [["Ba", "3a", 0, 0, 0], ["Co", "18g", 0.3655, 0, 0.5], ["Co", "18h", 0.0936, 0.9064, 0.3749], ["B", "18h", 0.1449, 0.8551, 0.6272]], "relaxed_in": "r²SCAN", "starting_structure": "a guess, made by putting other elements into another crystal's structure, and relaxing or resizing it with learned potentials"}, "values": {"filled_shells": {"Ba 5p": {"electrons_per_atom": 5.9, "centre_eV": -12.49, "lower_mark_eV": -12.8, "upper_mark_eV": -9.1}, "Co 3d": {"electrons_per_atom": 7.8, "centre_eV": -2.21, "lower_mark_eV": -4.7, "upper_mark_eV": -0.5}, "B 2p": {"electrons_per_atom": 2.7, "centre_eV": -4.15, "lower_mark_eV": -6.9, "upper_mark_eV": -1.8}}, "states_at_the_fermi_level_per_eV_per_atom": 0.45, "mean_states_per_eV_per_atom_in_ranges_from_the_fermi_level": {"−1.5 to 0 eV": 1.36, "−0.3 to 0 eV": 0.77, "0 to 0.3 eV": 0.48, "0 to 1.5 eV": 0.59}, "shares_at_the_fermi_level_percent": {"Co 3d": 77, "B 2p": 11, "Ba 5d": 2, "the rest": 10}, "states_at_the_fermi_level_per_eV_per_atom_of_its_element": {"Ba 5d": 0.21, "Co 3d": 0.55, "B 2p": 0.15}}, "ground_state": {"method": "r²SCAN", "program": "our DFT code", "energy_above_hull_meV_per_atom": 53, "magnetic_order": "ferromagnetic"}, "notes_on_the_results": {"notes": ["Within 1.5 eV of the Fermi level the density of states, per eV and atom and averaged over about 0.1 eV, is highest (1.86) at −1.25 eV. It stays above half of that from −2.83 to −0.23 eV, which reaches beyond those 1.5 eV. Within 1.5 eV of the Fermi level it is lowest (0.44) at +0.40 eV."]}, "run_times": {"this_property": ["Our DFT code, r²SCAN single point with density of states, 2 runs (19 atoms, 7×7×7 k-mesh, 12×12×12 k-mesh for the density of states, spin-polarised): 2.1 to 2.5 min each on 16 vCPUs (Intel Xeon).", "Of these, the runs added for the analysis of the shells (methods run: r²SCAN) used 33 vCPU-minutes.", "Of these, the runs added for the analysis of the Fermi level (methods run: r²SCAN) used 39 vCPU-minutes.", "A calculation may also rest on runs that weren't added for it."]}}